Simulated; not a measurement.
{"formula": "NiCu5Au6", "space_group": "Immm", "property": "plasma frequency and Fermi velocity", "method": {"name": "r²SCAN", "program": "The DFT code and BoltzTraP2 26.3.1", "known_error": "In our tests on 28 metals, its plasma frequencies missed the measured ones by 13% in the median and were mostly too high, most of all in the magnets Fe and FeSn, at 1.7 and 2.6 times the measured."}, "notes": ["BoltzTraP2 interpolated the bands from 1319 irreducible k-points. The sums over the Fermi surface are at 300 K, without spin–orbit coupling. The plasma frequency is Drude's, unscreened. All electrons are taken to have one mean free path λ, which isn't calculated. Correlations that make electrons heavier are left out."], "values": {"plasma_frequency_eV": 6.82, "rms_fermi_velocity_1e5_m_per_s": 8.66, "resistivity_times_mean_free_path_1e-16_ohm_m2": 9.62, "lowest_plasma_frequency_eV": 6.6, "highest_plasma_frequency_eV": 7.02, "resistivity_times_mean_free_path_along_best_axis_1e-16_ohm_m2": 9.11, "resistivity_times_mean_free_path_along_worst_axis_1e-16_ohm_m2": 10.2}, "structure": {"cell": {"a": 4.042, "b": 7.09, "c": 12.073}, "sites": [["Ni", "2a", 0, 0, 0], ["Cu", "2d", 0.5, 0, 0.5], ["Cu", "4i", 0, 0, 0.3344], ["Cu", "4j", 0.5, 0, 0.166], ["Au", "4h", 0, 0.2527, 0.5], ["Au", "8l", 0, 0.2487, 0.1662]], "relaxed_in": "r²SCAN", "starting_structure": "a calculated one from the Alexandria database"}, "ground_state": {"method": "r²SCAN", "program": "dft", "energy_above_hull_meV_per_atom": 23, "magnetic_order": "none"}, "notes_on_the_results": {"notes": ["The plasma frequency is 7.02 eV along c, 6.83 along a and 6.60 along b, with a root mean square of 6.82. On their own k-mesh, these sums have 0.34 states per eV and atom at the Fermi level.", "The resistivity times λ is 9.11 × 10⁻¹⁶ Ω m² along c, 9.66 along a and 10.2 along b, with a harmonic mean of 9.62."]}, "run_times": {"this_property": ["r²SCAN single point with band energies, 8 runs (12 atoms, 300 k-points): from 14 s (bands at 93 k-points) to 33 s (bands at 192 k-points) on 16 vCPUs, summing to 3.1 min.", "BoltzTraP2, band interpolation and Boltzmann transport, 4 runs (12 atoms, 7 bands): from 11 s (93 irreducible k-points) to 22 s (1,319 irreducible k-points) on 4 vCPUs, summing to 63 s.", "Together these used 54 vCPU-minutes."]}}